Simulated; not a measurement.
{"material": "amorphous Ta₀.₈La₀.₂O₂.₃ on 4H-SiC", "family": "amorphous insulators on GaN and silicon carbide", "design": {"channel": "4H-SiC", "host": "Ta", "guest": "La", "share": 0.2, "nitrogen": 0}, "what": "one cell of amorphous Ta₀.₈La₀.₂O₂.₃", "formula": "La6Ta24O69", "method": "Quenched from the melt with the learned potential PET-MAD, which also gave the vibrations, and relaxed with its cell in r²SCAN (our DFT code). The gap with vibrations is from one snapshot, so its difference from the gap at rest is noisy. A gap is at Γ. It passes over one filled level for every 20 anions, and up to as many empty ones that are spread over fewer than ten atoms. The optical permittivity is from r²SCAN in VASP.", "check_against_measurements": {"summary": "Barriers for holes were compared with 18 photoemission values from three groups, mostly of simple oxides on GaN. A change of insulator within one group's values was 0.63 eV off, against 1.03 eV for predicting no change, but among the metal oxides alone it was hardly better than predicting no change. Barriers for electrons failed the same check (1.6 eV off, no better than no change), and oxynitrides, the interface's own dipole and the other properties are unchecked.", "properties": {"barrier for holes": {"bar": "missed, with an error in a change of 0.63 eV, where 0.5 was allowed and predicting no change gives 1.03", "least_change_taken_as_resolved": "0.65 eV"}}, "failed": {"barrier for electrons": "an error in a change of 1.63 eV, against a bar of 0.50 and 1.60 for predicting no change"}}, "known_limit": "Against 12 measured cases on GaN and SiC, ten of this method's conduction edges were within about 0.8 eV, as often high as low. MgO's was about 3 eV too low, and that of an oxide of Al and Ti 1.5 eV too high. So a change in the barrier for electrons between insulators was no better than predicting none.", "caveats": ["By our own rule, a cell is partly crystallised if its cations' strongest Bragg peak is over half a perfect crystal's. Glassy ones have 0.15 to 0.4 of it, and some lie between.", "The hybrid's gaps of these glasses can miss those of real films by about 2 eV either way. Silica's is 9.9 eV against a measured 8.9 (Afanas'ev and Stesmans, 2000), and MgO's barriers on GaN are 2.3 eV for holes and 0.1 for electrons, against a measured 1.2 and 2.8 (Supardan and colleagues, 2019)."], "quench_ps": 14.4, "partly_crystallised": false, "density_g_cm3": 7.257, "optical_permittivity_zz": 4.268, "gap_ev": {"r2scan": 4.028, "hse06": 5.091, "dielectric_dependent_pbe0": 5.716, "dielectric_dependent_pbe0_with_vibrations": 5.325}, "cations": {"La": {"anions_around": 7.667, "median_bond_angstrom": 2.496}, "Ta": {"anions_around": 5.542, "median_bond_angstrom": 1.967}}, "largest_force_left_ev_angstrom": 0.026, "structure_from_learned_potential": {"lattice_angstrom": [[11.316, 0.0, 0.0], [0.0, 11.316, 0.0], [0.0, 0.0, 11.316]], "sites_fractional": [["O", 0.5844, 0.9844, 0.1939], ["Ta", 0.4658, 0.9771, 0.8487], ["Ta", 0.4941, 0.1084, 0.5671], ["O", 0.8617, 0.4078, 0.889], ["O", 0.9209, 0.72, 0.549], ["O", 0.7861, 0.8525, 0.2595], ["O", 0.3394, 0.2225, 0.2913], ["La", 0.0091, 0.2888, 0.7722], ["O", 0.1885, 0.1665, 0.0417], ["O", 0.299, 0.6638, 0.0399], ["Ta", 0.3519, 0.6731, 0.5618], ["O", 0.6508, 0.4158, 0.4697], ["O", 0.2805, 0.5625, 0.8447], ["O", 0.8382, 0.3102, 0.15], ["O", 0.9914, 0.4068, 0.3098], ["Ta", 0.2085, 0.5156, 0.0196], ["O", 0.0506, 0.5222, 0.5051], ["O", 0.8844, 0.1208, 0.8632], ["Ta", 0.2494, 0.2506, 0.4615], ["O", 0.6355, 0.1983, 0.5752], ["O", 0.5561, 0.2541, 0.1495], ["Ta", 0.8548, 0.7494, 0.3911], ["O", 0.0873, 0.6437, 0.9787], ["O", 0.3086, 0.3781, 0.025], ["Ta", 0.8915, 0.9948, 0.2603], ["O", 0.6182, 0.7744, 0.0619], ["O", 0.4809, 0.4197, 0.3052], ["O", 0.005, 0.4974, 0.7351], ["Ta", 0.2967, 0.2346, 0.9269], ["O", 0.488, 0.1011, 0.7333], ["Ta", 0.6865, 0.9262, 0.0736], ["O", 0.0744, 0.9447, 0.8003], ["O", 0.7058, 0.7567, 0.4654], ["O", 0.73, 0.517, 0.6902], ["O", 0.1345, 0.168, 0.3828], ["O", 0.838, 0.8904, 0.9731], ["O", 0.7028, 0.4947, 0.2366], ["Ta", 0.7048, 0.4844, 0.859], ["O", 0.5418, 0.9525, 0.5576], ["O", 0.1887, 0.6955, 0.6299], ["O", 0.1572, 0.5175, 0.1793], ["Ta", 0.9081, 0.959, 0.8397], ["La", 0.9631, 0.2396, 0.4582], ["O", 0.0348, 0.1186, 0.6425], ["O", 0.2076, 0.9412, 0.2933], ["Ta", 0.1228, 0.5146, 0.3475], ["Ta", 0.173, 0.0406, 0.6807], ["O", 0.6748, 0.3181, 0.796], ["Ta", 0.9616, 0.5644, 0.8989], ["O", 0.1424, 0.3062, 0.5705], ["O", 0.6206, 0.0216, 0.9585], ["Ta", 0.6955, 0.3499, 0.6285], ["O", 0.3009, 0.1092, 0.5697], ["O", 0.6547, 0.4123, 0.0122], ["Ta", 0.4865, 0.441, 0.474], ["O", 0.1585, 0.681, 0.3715], ["O", 0.3721, 0.3398, 0.8078], ["O", 0.5698, 0.8718, 0.7882], ["O", 0.5, 0.0808, 0.3838], ["O", 0.8482, 0.085, 0.3829], ["Ta", 0.5686, 0.4331, 0.1636], ["Ta", 0.1685, 0.8466, 0.4137], ["O", 0.4082, 0.8551, 0.9662], ["Ta", 0.4596, 0.1368, 0.2319], ["O", 0.1967, 0.1758, 0.8015], ["La", 0.6887, 0.7488, 0.6857], ["O", 0.8195, 0.9044, 0.7183], ["Ta", 0.4494, 0.731, 0.0803], ["La", 0.7372, 0.218, 0.9921], ["O", 0.414, 0.1285, 0.9472], ["La", 0.2107, 0.7836, 0.8734], ["Ta", 0.1895, 0.0261, 0.1353], ["Ta", 0.0345, 0.6293, 0.6346], ["O", 0.5288, 0.4291, 0.6458], ["O", 0.7963, 0.6264, 0.8809], ["O", 0.1632, 0.9085, 0.0342], ["O", 0.4937, 0.5646, 0.1044], ["Ta", 0.408, 0.4916, 0.7622], ["O", 0.3103, 0.9509, 0.7715], ["O", 0.2461, 0.4203, 0.3911], ["Ta", 0.8661, 0.4601, 0.2013], ["O", 0.9086, 0.5427, 0.0712], ["O", 0.0881, 0.4281, 0.9357], ["O", 0.3317, 0.8162, 0.4669], ["O", 0.0306, 0.052, 0.1954], ["La", 0.5445, 0.8673, 0.3702], ["O", 0.8932, 0.6138, 0.3152], ["O", 0.4662, 0.614, 0.4509], ["O", 0.446, 0.6926, 0.6877], ["O", 0.5422, 0.5453, 0.8509], ["O", 0.9861, 0.8656, 0.363], ["O", 0.3595, 0.0318, 0.1526], ["O", 0.4232, 0.2822, 0.501], ["O", 0.9966, 0.705, 0.7872], ["O", 0.334, 0.5042, 0.5971], ["O", 0.8577, 0.316, 0.6174], ["O", 0.7983, 0.0534, 0.1329], ["O", 0.4234, 0.7811, 0.2272], ["O", 0.1395, 0.9251, 0.5571]]}, "structure_after_r2scan": {"lattice_angstrom": [[11.311, 0.218, 0.186], [0.218, 11.104, -0.001], [0.186, -0.001, 11.448]], "sites_fractional": [["O", 0.5905, 0.9793, 0.2004], ["Ta", 0.4752, 0.9701, 0.8499], ["Ta", 0.5071, 0.1047, 0.5688], ["O", 0.8577, 0.4168, 0.8795], ["O", 0.9179, 0.734, 0.5347], ["O", 0.8051, 0.8481, 0.2364], ["O", 0.3505, 0.2334, 0.295], ["La", 0.0135, 0.2948, 0.7734], ["O", 0.186, 0.1773, 0.0472], ["O", 0.2934, 0.6605, 0.045], ["Ta", 0.3385, 0.6743, 0.5675], ["O", 0.6607, 0.4198, 0.4771], ["O", 0.2673, 0.5572, 0.8493], ["O", 0.8587, 0.3023, 0.1222], ["O", 0.9873, 0.3864, 0.3139], ["Ta", 0.1922, 0.5176, 0.0193], ["O", 0.0284, 0.5194, 0.5073], ["O", 0.8971, 0.1211, 0.869], ["Ta", 0.2598, 0.2561, 0.4655], ["O", 0.643, 0.1992, 0.5772], ["O", 0.5658, 0.2484, 0.1577], ["Ta", 0.8645, 0.7503, 0.374], ["O", 0.0753, 0.655, 0.9555], ["O", 0.3031, 0.3844, 0.0227], ["Ta", 0.8889, 0.0049, 0.25], ["O", 0.6149, 0.7682, 0.0715], ["O", 0.489, 0.4284, 0.3158], ["O", 0.0255, 0.507, 0.745], ["Ta", 0.2929, 0.2366, 0.9273], ["O", 0.4994, 0.0927, 0.7326], ["Ta", 0.6924, 0.9139, 0.0748], ["O", 0.0825, 0.9301, 0.7921], ["O", 0.712, 0.753, 0.4411], ["O", 0.7268, 0.5243, 0.696], ["O", 0.1562, 0.1578, 0.3948], ["O", 0.8385, 0.886, 0.9617], ["O", 0.7172, 0.4763, 0.2399], ["Ta", 0.6908, 0.4928, 0.8622], ["O", 0.5679, 0.9466, 0.556], ["O", 0.1707, 0.6997, 0.6313], ["O", 0.1327, 0.5219, 0.1787], ["Ta", 0.916, 0.9582, 0.8325], ["La", 0.9735, 0.2165, 0.466], ["O", 0.0395, 0.1189, 0.6527], ["O", 0.2076, 0.9329, 0.2842], ["Ta", 0.1018, 0.5151, 0.3475], ["Ta", 0.1849, 0.04, 0.6824], ["O", 0.6763, 0.3181, 0.798], ["Ta", 0.9435, 0.5716, 0.8981], ["O", 0.1473, 0.3073, 0.5751], ["O", 0.6166, 0.0076, 0.9614], ["Ta", 0.7014, 0.3512, 0.6341], ["O", 0.3137, 0.1093, 0.5795], ["O", 0.6535, 0.4104, 0.0141], ["Ta", 0.497, 0.4463, 0.481], ["O", 0.1509, 0.6802, 0.3813], ["O", 0.3661, 0.3363, 0.803], ["O", 0.5759, 0.8579, 0.7827], ["O", 0.4887, 0.0698, 0.3904], ["O", 0.8348, 0.097, 0.3702], ["Ta", 0.5787, 0.4261, 0.1722], ["Ta", 0.1624, 0.8504, 0.4107], ["O", 0.412, 0.8475, 0.9634], ["Ta", 0.4648, 0.1308, 0.2369], ["O", 0.1963, 0.1718, 0.8069], ["La", 0.7208, 0.7682, 0.6651], ["O", 0.8235, 0.9362, 0.7091], ["Ta", 0.4442, 0.7238, 0.0837], ["La", 0.7349, 0.2122, 0.983], ["O", 0.4129, 0.1277, 0.9448], ["La", 0.2282, 0.7827, 0.8742], ["Ta", 0.1907, 0.0335, 0.137], ["Ta", 0.0217, 0.6313, 0.6318], ["O", 0.5302, 0.4306, 0.652], ["O", 0.7714, 0.6294, 0.9041], ["O", 0.1667, 0.9198, 0.0323], ["O", 0.4965, 0.5599, 0.1166], ["Ta", 0.399, 0.4923, 0.7625], ["O", 0.3185, 0.9513, 0.772], ["O", 0.2294, 0.4205, 0.3882], ["Ta", 0.8793, 0.4445, 0.192], ["O", 0.9052, 0.5469, 0.0692], ["O", 0.0784, 0.4262, 0.9442], ["O", 0.3262, 0.8144, 0.4663], ["O", 0.0315, 0.0687, 0.204], ["La", 0.534, 0.853, 0.3727], ["O", 0.9191, 0.6081, 0.3072], ["O", 0.4777, 0.6247, 0.4713], ["O", 0.4042, 0.695, 0.7064], ["O", 0.5237, 0.5428, 0.8583], ["O", 0.9849, 0.8779, 0.3587], ["O", 0.3608, 0.0383, 0.1545], ["O", 0.4318, 0.285, 0.504], ["O", 0.9294, 0.7051, 0.7657], ["O", 0.3317, 0.5021, 0.594], ["O", 0.8641, 0.3167, 0.6184], ["O", 0.7969, 0.0536, 0.1218], ["O", 0.4129, 0.7811, 0.2264], ["O", 0.1433, 0.9371, 0.5509]]}, "run_times": ["r²SCAN and HSE06 on the channel's crystal in our DFT code (8 atoms): 8 s on 16 vCPUs (Intel Xeon).", "melt, quench and vibrations of the glass with PET-MAD, 6 runs (99 atoms): 1,501 to 2,446 s each on 4 vCPUs (AMD EPYC).", "r²SCAN relaxation of the glass in our DFT code, 6 runs (99 atoms): 170 to 598 s each on 16 vCPUs (AMD EPYC, Intel Xeon).", "levels of the glass in our DFT code, once with HSE06 and twice with dielectric-dependent PBE0, 6 runs (99 atoms): 294 to 474 s each on 16 vCPUs (AMD EPYC, Intel Xeon).", "melt and quench of the insulator on the channel with PET-MAD, 10 runs (279 atoms): 674 to 2,924 s each on 16 vCPUs (AMD EPYC, Intel Xeon).", "r²SCAN relaxation of the stack in our DFT code, 10 runs (375 atoms): 217 to 398 s each on 16 vCPUs (AMD EPYC, Intel Xeon)."]}